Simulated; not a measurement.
{"what": "The passage of one B atom through monolayer h-BN with a divacancy.", "series": ["Non-metal atoms through monolayer h-BN with a divacancy (the atom changes)", "B atoms through openings in monolayer h-BN (the opening changes)", "B atoms through sheets with a divacancy (the sheet changes)"], "method": "Plane-wave PAW DFT in VASP 6.6.1, with Gaussian smearing of 0.01 eV, and a correction of the energy for the cell's dipole. Structures, and every value that names no other method, are from r²SCAN+rVV10 on Γ alone, at its own lattice constant. Structures, paths and vibrations are on quicker settings (450 eV, coarser grids and softer datasets), and the values under energies are single points at 500 eV. At each minimum and top the next lower total moment was tried too. So was the next higher, if the free guest and the empty sheet have that much, if moments were opposed, or if the gap for turning a spin was under 1.2 eV. Where a low-lying state had two or more unpaired electrons on separate atoms, one start with those opposed was tried as well. The values of HSE06+D3(BJ), rev-vdW-DF2, RPBE+D3(0) are single points at those structures, from r²SCAN+rVV10's lowest spin state and any of another total within 0.4 eV, and not their own minima or saddles. D3 is added by the library dftd3, with no three-body term. The periodic cell is neutral, with one guest, and the sheet free-standing, with no substrate or field. Spin is collinear, with no spin–orbit coupling. Energies are static, with no zero-point or thermal terms, except where they say so.", "search": "The learned potential PET-MAD-S 1.6 proposed the structures: it dropped the atom on up to ten spots of each face (or of one, where they're alike) and put it at 16 random places in the sheet, all within 2.5 Å of the defect's middle. The minima and tops given here were then relaxed in r²SCAN+rVV10, with every atom free and the cell fixed, by our own optimiser. A hop's images were roughly relaxed across it, each with a spring to its proposed place, and its saddle was then converged with no spring. A saddle's order was tested only in the guest's own vibrations. The atom was also dropped into the widest channel in r²SCAN+rVV10 itself, and straight over the potential's best landing if that lay within the sheet and no other drop had reached it. The path is the lowest over all those hops, which may be joined through copies by symmetry. Hops that looked far lower than the highest weren't climbed. No path was tried on which the atom stays behind in place of one of the sheet's, or carries one away, so a lower route may exist.", "lab_check": "This kind missed its only measured barrier: r²SCAN+rVV10 gives 4.2 eV for H through flat graphene, four times the 1.0 eV that one lab infers for it (Sun et al., arXiv:1912.09220), perhaps of another process. H's binding to graphene is within 3% of a value inferred from its lifetime on graphite, and Si's bond in graphene's vacancy within 4% of its imaged length. Six of seven observed sites or moments are right. The exception is H on h-BN, which is seen on B in a thin film, and here rests unbonded. Nothing is checked for the chalcogenides, or for a barrier at a defect.", "known_errors": "The search can miss a lower path or minimum. Two random cases that were searched again, harder and from another seed, gave the same within 1 meV, which is too few to say how often. The cell's size is still untested for atoms. The other functionals are at the main one's lattice constant, so part of their spread is strain. In graphene and h-BN, RPBE gains about 0.8 eV for each Å by which the sheet's bonds lengthen in all, which can be most of a low barrier, and rev-vdW-DF2 a third of that. ", "definitions": "A minimum counts if the guest has pulled none of the sheet's atoms from its place and lies within 3.3 Å of the defect's axis, or else only where no other was found. A landing is the lowest such one that an atom dropped from that side relaxed into, which can lie within the sheet, or any lower one on the paths at over 0.5 Å from the middle on that side, if the way from there has the same top. A barrier is the path's top over that landing, so it leaves out the energy to get away again afterwards. The binding energy is the free atom's and the empty sheet's, less that of the deepest minimum that counts, which needn't lie on the path. A height is over the sheet's middle plane, as that lies about the atom. ", "empty_sheet": {"cell": "B35N35", "lattice_constant_A": 2.498, "faces_are_alike": true, "widest_straight_channel_radius_to_the_nuclei_A": 1.8, "buckling_A": 0.03, "cell_moment_muB": 0, "gap_between_the_cells_levels_at_Γ_eV": {"r²SCAN+rVV10": 2.36, "HSE06+D3(BJ)": 3.51}, "about": "It was relaxed from the lowest form that an earlier search, in our DFT code, had found from starts near the plain cut. One whose atoms have hopped to other sites could be lower.", "largest_move_as_the_opening_relaxed_A": 0.34}, "free_atom_moment_muB": {"r²SCAN+rVV10": 1.0, "HSE06+D3(BJ)": 1.0, "rev-vdW-DF2": 1.0, "RPBE+D3(0)": 1.0}, "outcome": "In r²SCAN+rVV10 the top lies 10.4 eV under the free atom, so the barrier and any rate are only those of moving between two bound sites, and not of getting free. In r²SCAN+rVV10 the opening holds the atom 9.7 eV more tightly than the perfect sheet's face does, so getting away costs more than passing. The guest is one of the sheet's own elements, so it can fill an empty site, or change places with one of the sheet's atoms. Only its own passage was searched, and such an exchange may be far easier, so no rate is given.", "energies": {"barrier_from_above_eV": {"r²SCAN+rVV10": 0.01, "HSE06+D3(BJ)": 0.01, "rev-vdW-DF2": 0.0, "RPBE+D3(0)": 0.0}, "binding_energy_eV": {"r²SCAN+rVV10": 10.38, "HSE06+D3(BJ)": 10.53, "rev-vdW-DF2": 9.81, "RPBE+D3(0)": 9.5}, "top_over_the_free_atom_eV": {"r²SCAN+rVV10": -10.36, "HSE06+D3(BJ)": -10.51, "rev-vdW-DF2": -9.81, "RPBE+D3(0)": -9.5}, "deepest_minimum_over_an_adatom_on_the_perfect_sheet_eV": {"r²SCAN+rVV10": -9.74, "HSE06+D3(BJ)": -9.93, "rev-vdW-DF2": -9.15, "RPBE+D3(0)": -8.93}, "top_over_an_adatom_on_the_perfect_sheet_eV": {"r²SCAN+rVV10": -9.73, "HSE06+D3(BJ)": -9.92, "rev-vdW-DF2": -9.15, "RPBE+D3(0)": -8.93}}, "agreement": {"barrier_from_above": "The 4 functionals span 0.010 eV (100% of r²SCAN+rVV10's value), and agree on the sign.", "binding_energy": "The 4 functionals span 1.03 eV (10% of r²SCAN+rVV10's value), and agree on the sign.", "top_over_the_free_atom": "The 4 functionals span 1.01 eV (10% of r²SCAN+rVV10's value), and agree on the sign."}, "the_guest's_vibrations_per_cm": {"about": "Harmonic, and negative where imaginary. The sheet is held still, so the top's lowest, which is taken as the one along the path, can be real. Those under about 100, or 200 for H, are within the noise.", "at_the_landing_from_above": [421, 737, 1062], "at_the_top": [428, 720, 1032]}, "what_zero_point_energy_would_add_to_the_barrier_eV": -0.03, "landing_from_above": {"height_A": 0.33, "nearest_neighbours_A": {"N": [1.44, 1.44]}, "moment_in_the_guest's_paw_sphere_muB": 0.23, "guest_bader_charge_e": 1.56, "largest_move_of_a_sheet_atom_A": 0.39, "cell_moment_muB": {"r²SCAN+rVV10": 1.0, "HSE06+D3(BJ)": 1.0, "rev-vdW-DF2": 1.0, "RPBE+D3(0)": 1.0}, "gap_between_the_cells_levels_at_Γ_eV": {"r²SCAN+rVV10": 1.53, "HSE06+D3(BJ)": 1.85}}, "top_of_the_path": {"height_A": 0.24, "nearest_neighbours_A": {"N": [1.44, 1.46]}, "moment_in_the_guest's_paw_sphere_muB": 0.15, "guest_bader_charge_e": 1.55, "largest_move_of_a_sheet_atom_A": 0.38, "cell_moment_muB": {"r²SCAN+rVV10": 1.0, "HSE06+D3(BJ)": 1.0, "rev-vdW-DF2": 1.0, "RPBE+D3(0)": 1.0}, "gap_between_the_cells_levels_at_Γ_eV": {"r²SCAN+rVV10": 1.46, "HSE06+D3(BJ)": 1.75}, "energy_of_deforming_the_sheet_alone_eV": 1.1}, "path": {"about": "From above to below, in r²SCAN+rVV10 on the quicker settings. Energies count from the landing from above, and the images' include the smearing's entropy. Images are only roughly relaxed, on springs, and can lie a few per cent over a saddle. Of two humps in a hop that mirror each other only one was climbed.", "steps": [{"minimum_eV": 0.0, "height_A": 0.33, "nearest_neighbours_A": {"N": [1.44, 1.44]}}, {"hop": "climbed", "top_eV": 0.02, "images_height_A": [0.33, 0.24, 0.16, -0.0, -0.16, -0.2, -0.33], "images_eV": [0.0, 0.02, 0.01, 0.02, 0.01, 0.04, 0.0], "images_cell_moment_muB": [1.0, 1.0, 1.0, 1.0, 1.0, 1.0, 1.0]}, {"minimum_eV": 0.0, "height_A": -0.33, "nearest_neighbours_A": {"N": [1.44, 1.44]}}], "crosses_this_far_from_the_axis_A": 0.5}, "structures": {"about": "Cartesian positions in Å, from r²SCAN+rVV10, of the guest and then of 24 of the sheet's atoms about its way.", "cell": [[14.99, 0.0, 0.0], [-7.495, 12.982, 0.0], [0.0, 0.0, 14.0]], "empty": ["B -1.98 2.48 0.00", "N -0.88 1.57 0.00", "N -1.92 3.93 0.01", "B 1.91 -3.95 0.01", "B 0.84 -1.61 0.00", "N 1.96 -2.52 0.01", "B 1.81 0.07 0.00", "N 3.16 -0.43 0.00", "B 0.48 2.24 -0.01", "N 1.76 1.56 -0.01", "B -0.65 4.60 0.00", "N 0.55 3.78 -0.01", "B 3.23 -1.86 0.01", "B 4.38 0.32 0.00", "B 3.02 2.39 -0.01", "N -4.36 -0.31 0.00", "B -4.31 -1.74 -0.01", "N -3.00 -2.36 -0.01", "B -3.14 0.48 0.00", "N -1.80 -0.02 -0.01", "N -3.26 1.88 0.01", "B -0.56 -3.82 -0.01", "B -1.70 -1.53 -0.01", "N -0.47 -2.30 -0.01"], "landing_from_above": ["B -0.61 0.35 0.37", "B -1.87 2.51 0.14", "N -0.62 1.78 0.19", "N -1.87 3.96 0.08", "B 1.87 -3.94 0.02", "B 0.69 -1.65 -0.12", "N 1.88 -2.48 0.04", "B 1.78 0.23 -0.12", "N 3.09 -0.38 0.04", "B 0.62 2.50 0.00", "N 1.81 1.71 -0.14", "B -0.62 4.67 0.02", "N 0.62 3.94 -0.04", "B 3.14 -1.81 0.07", "B 4.34 0.35 0.02", "B 3.08 2.47 -0.12", "N -4.36 -0.36 0.08", "B -4.36 -1.80 0.03", "N -3.10 -2.51 -0.03", "B -3.11 0.36 0.14", "N -1.85 -0.36 0.19", "N -3.12 1.80 0.16", "B -0.60 -3.90 -0.12", "B -1.85 -1.78 0.00", "N -0.57 -2.43 -0.14"], "top_of_the_path": ["B -0.53 0.36 0.25", "B -1.86 2.51 0.08", "N -0.60 1.79 0.08", "N -1.87 3.96 0.03", "B 1.87 -3.95 -0.06", "B 0.67 -1.72 -0.25", "N 1.87 -2.50 -0.06", "B 1.73 0.27 0.00", "N 3.04 -0.38 0.12", "B 0.62 2.53 -0.05", "N 1.82 1.74 -0.12", "B -0.62 4.69 -0.02", "N 0.62 3.97 -0.08", "B 3.12 -1.81 0.06", "B 4.32 0.35 0.08", "B 3.08 2.48 -0.09", "N -4.34 -0.36 0.13", "B -4.35 -1.80 0.07", "N -3.10 -2.51 0.00", "B -3.08 0.36 0.15", "N -1.80 -0.36 0.18", "N -3.11 1.80 0.14", "B -0.60 -3.93 -0.15", "B -1.84 -1.79 0.00", "N -0.58 -2.46 -0.17"]}, "run_times": ["r²SCAN+rVV10 relaxations of the perfect sheet's unit in VASP, at eight lattice constants (2 atoms): 412 s on 8 vCPUs (AMD EPYC).", "r²SCAN+rVV10 relaxation in VASP, with any trials of other spin states, 6 runs (70 to 71 atoms): 876 to 5,580 s each on 16 vCPUs (AMD EPYC).", "a search for resting places and paths, by the learned potential PET-MAD-S 1.6 (71 atoms): 115 s on 8 vCPUs (AMD EPYC).", "r²SCAN+rVV10 relaxation of one image across its path, in VASP, 8 runs (71 atoms): 400 to 1,388 s each on 16 vCPUs (AMD EPYC, Intel Xeon).", "r²SCAN+rVV10 search for a saddle in VASP, with the guest's vibrations and any trials of other spin states there, 2 runs (71 atoms): 4,416 to 4,491 s each on 16 vCPUs (AMD EPYC).", "single points in VASP, with any trials of other spin states, by r²SCAN+rVV10, rev-vdW-DF2, RPBE+D3(0), 3 runs (70 to 71 atoms): 1,006 to 3,489 s each on 16 vCPUs (Intel Xeon).", "single points in VASP, with any trials of other spin states, by r²SCAN+rVV10, HSE06+D3(BJ), 3 runs (70 to 71 atoms): 473 to 856 s each on 32 vCPUs (AMD EPYC).", "single points in VASP, with any trials of other spin states, by r²SCAN+rVV10 (70 atoms): 3,035 s on 16 vCPUs (AMD EPYC).", "the guest's vibrations by finite differences, in r²SCAN+rVV10, in VASP (71 atoms): 1,766 s on 16 vCPUs (AMD EPYC).", "single points in VASP, with any trials of other spin states, by r²SCAN+rVV10, rev-vdW-DF2, RPBE+D3(0) (1 atoms): 561 s on 8 vCPUs (AMD EPYC).", "single points in VASP, with any trials of other spin states, by r²SCAN+rVV10, HSE06+D3(BJ) (1 atoms): 207 s on 8 vCPUs (AMD EPYC).", "single points in VASP, with any trials of other spin states, by r²SCAN+rVV10 (1 atoms): 112 s on 8 vCPUs (AMD EPYC)."]}